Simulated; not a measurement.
{"series": "IrCp(CO)2* + O* → IrCp(CO)* + CO2* (Cp is cyclopentadienyl, C5H5) on Ir(111)", "what_changes": "the layer that covers the face", "about": "These values are gathered from the members' own records, and the series may have further members that aren't given here. A pair of members is compared in the methods that have both. The methods disagree on it if two put it in opposite orders, each by more than any stated margin, and it's otherwise too close to tell if one is within that margin. Signs are counted likewise. A percentage is null where the mean size is within the margin. Agreement between methods doesn't show that they're right.", "quantities": [{"quantity": "the top above the reactants, in eV", "methods_and_checks": ["Plane-wave PAW DFT. rev-vdW-DF2 made the structures and vibrations, from starts that learned potentials proposed, and r²SCAN+rVV10, optB88-vdW and RPBE are single points on those structures. optB88-vdW is close kin to rev-vdW-DF2, so their agreement shows little. RPBE has no dispersion, so it binds large fragments too weakly, to the slab and to each other. A star marks what is adsorbed. Energies are electronic, with no zero-point energy unless they say so. PET-MAD ran with D3 dispersion. A covered cell keeps its whole layer, and no barrier to getting through that is counted. Against 15 barriers of small molecules on Ru, Rh, Ir and NiAl, derived from measurements (three are those of functionals that match molecular beams, one of them RPBE), the mean absolute error was 0.41 eV (46% of the mean size) in rev-vdW-DF2, 0.50 (55%) in r²SCAN+rVV10, 0.35 (39%) in optB88-vdW and 0.16 (18%) in RPBE. On average rev-vdW-DF2 put the 7 from the gas 0.56 eV (77%) too low, the 5 splittings on the surface 0.29 eV (31%) too low and the 3 recombinations 0.28 eV (22%) too high. In rev-vdW-DF2, 29 differences between them of over 0.2 eV (0.87 on average) were 58% off, and 86% had the right sign. So rev-vdW-DF2 missed our pass mark (0.2 eV and 25%, with differences under 50% off and 85% right in sign). RPBE met it. Trends between faces are barely tested. No measured case had a halogen, a precursor or a large ligand, or was on Mo or a silicide. That check is of clean faces. Among spectators only two values were checked, water's binding among O on Ru and CO's barrier to burning among O on Rh (with 0.44 of a layer, against the measured 0.5), and the mean absolute error was 0.18 eV (20% of the mean size) in rev-vdW-DF2, 0.33 (37%) in r²SCAN+rVV10, 0.18 (21%) in optB88-vdW and 0.27 (30%) in RPBE. These are too few for a pass."], "members": [{"member": "none", "note": "On the lowest proposed path DFT couldn't converge this step's saddle, so the barrier is only an estimate, which may be too high or too low.", "rev-vdW-DF2": 0.82, "r²SCAN+rVV10": 0.86, "optB88-vdW": 0.76, "RPBE": 0.49}, {"member": "O*, 8 in the cell, or 5.0 a nm²", "note": "Its own record lists doubts.", "rev-vdW-DF2": 1.65, "r²SCAN+rVV10": 1.87, "optB88-vdW": 1.59, "RPBE": 1.59}, {"member": "O*, 12 in the cell, or 7.4 a nm²", "note": "Its own record lists doubts.", "rev-vdW-DF2": 1.09, "r²SCAN+rVV10": 1.23, "optB88-vdW": 1.07, "RPBE": 1.18}], "agreement": {"margin": 0.05, "all methods but RPBE": {"on_each_member's_sign": {"agree": 3, "disagree": 0}, "on_each_pair's_order": {"agree": 3, "disagree": 0}}, "all methods": {"on_each_member's_sign": {"agree": 3, "disagree": 0}, "on_each_pair's_order": {"agree": 3, "disagree": 0}}, "r²SCAN+rVV10 against rev-vdW-DF2": {"on_each_member's_sign": {"agree": 3, "disagree": 0}, "on_each_pair's_order": {"agree": 3, "disagree": 0}, "mean_difference": 0.133, "mean_absolute_difference_as_percent_of_the_mean_size": 11.2, "mean_absolute_difference_in_changes_between_members_as_percent_of_their_mean_size": 21.7}, "optB88-vdW against rev-vdW-DF2": {"on_each_member's_sign": {"agree": 3, "disagree": 0}, "on_each_pair's_order": {"agree": 3, "disagree": 0}, "mean_difference": -0.0467, "mean_absolute_difference_as_percent_of_the_mean_size": 3.9, "mean_absolute_difference_in_changes_between_members_as_percent_of_their_mean_size": 4.8}, "RPBE against rev-vdW-DF2": {"on_each_member's_sign": {"agree": 3, "disagree": 0}, "on_each_pair's_order": {"agree": 3, "disagree": 0}, "mean_difference": -0.1, "mean_absolute_difference_as_percent_of_the_mean_size": 13.5, "mean_absolute_difference_in_changes_between_members_as_percent_of_their_mean_size": 50.6}}}]}